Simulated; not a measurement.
{"material": "amorphous Hf₀.₉La₀.₁O₁.₆₇N₀.₁₉ on 3C-SiC", "family": "amorphous insulators on silicon, germanium and other cubic channels", "design": {"channel": "3C-SiC", "host": "Hf", "guest": "La", "share": 0.1, "nitrogen": 0.1}, "what": "one cell of amorphous Hf₀.₉La₀.₁O₁.₆₇N₀.₁₉", "formula": "Hf32La3N7O58", "method": "Quenched from the melt with the learned potential PET-MAD, which also gave the vibrations, and relaxed with its cell in r²SCAN (our DFT code). The gap with vibrations is from one snapshot, so its difference from the gap at rest is noisy. A gap is at Γ. It passes over one filled level for every 20 anions, and up to as many empty ones that are spread over fewer than ten atoms. The optical permittivity is from r²SCAN in VASP.", "check_against_measurements": {"summary": "This method failed its check, against internal photoemission from one group on 12 channels and photoemission from seven groups on silicon. Between channels, a change in the insulator's conduction edge over the channel's valence edge was 0.68 eV off (root mean square), where 0.5 was allowed and predicting no change gives 0.70. A change of insulator was 0.69 eV off for electrons, against 0.64, and 0.87 for holes, against 0.92. Without silica, both were about twice as far off as predicting no change. Against internal photoemission, the conduction edges of insulators other than silica lay 0.5 eV too low on silicon, on average, and 0.5 eV too high on germanium. Barriers for holes were 0.7 eV too high on average, and Al₂O₃'s and HfO₂'s on silicon 0.9 to 2.3 eV too high. Nine of the alloy channels weren't compared, SiGe among them. The channel's gap, which the barrier for electrons subtracts, is unchecked, as are the density, the permittivity and the bonds.", "properties": {}}, "caveats": ["By our own rule, a cell is partly crystallised if its cations' strongest Bragg peak is over half a perfect crystal's. Glassy ones have 0.15 to 0.4 of it, and some lie between.", "The hybrid's gaps of these glasses can miss those of real films by about 2 eV either way. Silica's is 9.9 eV against a measured 8.9 (Afanas'ev and Stesmans, 2000)."], "quench_ps": 14.7, "partly_crystallised": false, "density_g_cm3": 8.703, "optical_permittivity_zz": 4.281, "gap_ev": {"r2scan": 3.869, "hse06": 4.754, "dielectric_dependent_pbe0": 5.366, "dielectric_dependent_pbe0_with_vibrations": 4.98}, "cations": {"Hf": {"anions_around": 6.125, "median_bond_angstrom": 2.113}, "La": {"anions_around": 7.333, "median_bond_angstrom": 2.513}}, "largest_force_left_ev_angstrom": 0.055, "structure_from_learned_potential": {"lattice_angstrom": [[11.082, 0.0, 0.0], [0.0, 11.082, 0.0], [0.0, 0.0, 11.082]], "sites_fractional": [["O", 0.5723, 0.0823, 0.3163], ["Hf", 0.3792, 0.0525, 0.7345], ["Hf", 0.0672, 0.7436, 0.9359], ["O", 0.1977, 0.6478, 0.5763], ["Hf", 0.8183, 0.8612, 0.4573], ["N", 0.1548, 0.5682, 0.9519], ["O", 0.0985, 0.4125, 0.4237], ["Hf", 0.1539, 0.9951, 0.3378], ["O", 0.1288, 0.1754, 0.2585], ["La", 0.0517, 0.6488, 0.4009], ["Hf", 0.45, 0.1394, 0.446], ["O", 0.7354, 0.2606, 0.2181], ["O", 0.5034, 0.9709, 0.1153], ["O", 0.7185, 0.7515, 0.5823], ["O", 0.9239, 0.6935, 0.8187], ["Hf", 0.9314, 0.0332, 0.8378], ["O", 0.6858, 0.2331, 0.9942], ["O", 0.7779, 0.0095, 0.5577], ["Hf", 0.4896, 0.9055, 0.2978], ["O", 0.5357, 0.5103, 0.5766], ["O", 0.8741, 0.2409, 0.4397], ["Hf", 0.545, 0.8188, 0.556], ["O", 0.8814, 0.782, 0.3051], ["O", 0.9693, 0.9022, 0.9678], ["O", 0.4588, 0.7043, 0.6775], ["N", 0.583, 0.3667, 0.7597], ["O", 0.6421, 0.8583, 0.3933], ["O", 0.1393, 0.1093, 0.4846], ["O", 0.3416, 0.2747, 0.38], ["Hf", 0.7863, 0.3685, 0.0766], ["Hf", 0.8184, 0.6205, 0.9487], ["Hf", 0.6227, 0.1353, 0.1532], ["O", 0.333, 0.5253, 0.3772], ["O", 0.2302, 0.107, 0.8118], ["O", 0.3346, 0.0589, 0.2887], ["O", 0.5319, 0.1278, 0.817], ["Hf", 0.2021, 0.2872, 0.5221], ["O", 0.5486, 0.9438, 0.6877], ["Hf", 0.2927, 0.2294, 0.2059], ["O", 0.3434, 0.5685, 0.8103], ["O", 0.0415, 0.9461, 0.1988], ["O", 0.3892, 0.5643, 0.1253], ["O", 0.3448, 0.3107, 0.9023], ["Hf", 0.3234, 0.4773, 0.9791], ["Hf", 0.3218, 0.9486, 0.0679], ["O", 0.1179, 0.3706, 0.8302], ["O", 0.296, 0.8925, 0.6851], ["Hf", 0.3402, 0.7711, 0.8201], ["Hf", 0.9396, 0.3284, 0.7761], ["O", 0.5132, 0.7357, 0.2098], ["Hf", 0.179, 0.2252, 0.9259], ["Hf", 0.6851, 0.0853, 0.6901], ["O", 0.2469, 0.1098, 0.0599], ["Hf", 0.8938, 0.8575, 0.1409], ["O", 0.1635, 0.6144, 0.2235], ["N", 0.5203, 0.4767, 0.9587], ["Hf", 0.0711, 0.5163, 0.1055], ["La", 0.9231, 0.1581, 0.2521], ["O", 0.4429, 0.9605, 0.4738], ["N", 0.9572, 0.6689, 0.0704], ["O", 0.9506, 0.378, 0.148], ["O", 0.4685, 0.2291, 0.1147], ["Hf", 0.3642, 0.5791, 0.538], ["Hf", 0.9414, 0.3911, 0.5061], ["O", 0.8609, 0.438, 0.9176], ["O", 0.8049, 0.4191, 0.6458], ["Hf", 0.1644, 0.5308, 0.7416], ["O", 0.7172, 0.5294, 0.099], ["Hf", 0.8448, 0.6296, 0.6506], ["Hf", 0.639, 0.3665, 0.5977], ["O", 0.9975, 0.5142, 0.6769], ["Hf", 0.5612, 0.627, 0.071], ["Hf", 0.124, 0.8436, 0.6225], ["Hf", 0.3418, 0.6646, 0.2663], ["O", 0.9949, 0.1908, 0.9166], ["N", 0.8421, 0.176, 0.7258], ["O", 0.2137, 0.3642, 0.0922], ["O", 0.3504, 0.1708, 0.5982], ["Hf", 0.9576, 0.1092, 0.565], ["O", 0.1583, 0.7288, 0.773], ["N", 0.0391, 0.2778, 0.6207], ["Hf", 0.5378, 0.5497, 0.7841], ["O", 0.1553, 0.8482, 0.4434], ["N", 0.0222, 0.9805, 0.6921], ["O", 0.7083, 0.6136, 0.7898], ["O", 0.8741, 0.5599, 0.4727], ["Hf", 0.5275, 0.2894, 0.915], ["O", 0.3066, 0.8485, 0.2265], ["O", 0.774, 0.0043, 0.1372], ["O", 0.271, 0.4293, 0.6218], ["O", 0.4969, 0.7167, 0.9212], ["O", 0.7621, 0.9713, 0.8178], ["O", 0.9491, 0.9999, 0.4087], ["O", 0.2339, 0.8141, 0.9808], ["La", 0.6109, 0.9052, 0.9301], ["O", 0.3999, 0.9356, 0.8954], ["O", 0.5951, 0.1956, 0.5507], ["O", 0.7155, 0.7511, 0.0297], ["O", 0.4243, 0.7322, 0.4333], ["O", 0.9535, 0.7642, 0.5663]]}, "structure_after_r2scan": {"lattice_angstrom": [[10.959, 0.24, -0.047], [0.24, 11.0, -0.004], [-0.047, -0.004, 11.329]], "sites_fractional": [["O", 0.5766, 0.0823, 0.317], ["Hf", 0.3775, 0.051, 0.7337], ["Hf", 0.0649, 0.7452, 0.9309], ["O", 0.2026, 0.6513, 0.5807], ["Hf", 0.8213, 0.8583, 0.4542], ["N", 0.1534, 0.5673, 0.9535], ["O", 0.093, 0.4058, 0.4244], ["Hf", 0.1633, 0.9906, 0.3357], ["O", 0.1293, 0.1737, 0.2591], ["La", 0.062, 0.6389, 0.4085], ["Hf", 0.4529, 0.1383, 0.4462], ["O", 0.7342, 0.2655, 0.2134], ["O", 0.502, 0.9706, 0.1135], ["O", 0.7184, 0.7523, 0.5802], ["O", 0.9217, 0.6941, 0.8187], ["Hf", 0.9322, 0.0358, 0.837], ["O", 0.6866, 0.2241, 0.9966], ["O", 0.7793, 0.0041, 0.5603], ["Hf", 0.4936, 0.907, 0.2946], ["O", 0.5383, 0.4994, 0.5741], ["O", 0.8583, 0.2492, 0.4492], ["Hf", 0.5425, 0.8137, 0.5529], ["O", 0.8931, 0.7825, 0.3052], ["O", 0.9723, 0.9093, 0.9696], ["O", 0.4573, 0.6995, 0.6742], ["N", 0.5899, 0.3635, 0.7619], ["O", 0.6437, 0.8532, 0.392], ["O", 0.1355, 0.1068, 0.4812], ["O", 0.3394, 0.2756, 0.3826], ["Hf", 0.7877, 0.3661, 0.071], ["Hf", 0.8164, 0.621, 0.9457], ["Hf", 0.6237, 0.1374, 0.1571], ["O", 0.3096, 0.5359, 0.3784], ["O", 0.2305, 0.1136, 0.814], ["O", 0.3402, 0.0605, 0.2941], ["O", 0.5299, 0.124, 0.8149], ["Hf", 0.1997, 0.2811, 0.5262], ["O", 0.5464, 0.9399, 0.6843], ["Hf", 0.2919, 0.231, 0.2104], ["O", 0.3443, 0.5675, 0.8141], ["O", 0.0462, 0.95, 0.201], ["O", 0.3903, 0.5649, 0.1285], ["O", 0.3466, 0.3118, 0.907], ["Hf", 0.3263, 0.4786, 0.984], ["Hf", 0.3207, 0.9458, 0.0624], ["O", 0.1163, 0.3718, 0.8271], ["O", 0.2953, 0.8935, 0.6844], ["Hf", 0.3388, 0.7707, 0.8182], ["Hf", 0.9383, 0.3275, 0.7748], ["O", 0.5098, 0.7359, 0.2089], ["Hf", 0.1796, 0.2299, 0.9295], ["Hf", 0.6843, 0.0786, 0.6892], ["O", 0.2485, 0.1108, 0.0617], ["Hf", 0.9043, 0.8599, 0.1456], ["O", 0.1568, 0.6254, 0.2195], ["N", 0.5247, 0.4743, 0.9584], ["Hf", 0.0697, 0.5215, 0.1055], ["La", 0.922, 0.1617, 0.2648], ["O", 0.444, 0.9574, 0.4685], ["N", 0.9535, 0.6758, 0.0635], ["O", 0.9513, 0.3803, 0.1425], ["O", 0.4644, 0.2313, 0.123], ["Hf", 0.3658, 0.576, 0.5342], ["Hf", 0.937, 0.395, 0.5093], ["O", 0.8575, 0.4365, 0.9149], ["O", 0.809, 0.428, 0.6523], ["Hf", 0.1683, 0.528, 0.7416], ["O", 0.7211, 0.5301, 0.0977], ["Hf", 0.8455, 0.6337, 0.6534], ["Hf", 0.6482, 0.3582, 0.6034], ["O", 0.0053, 0.521, 0.6667], ["Hf", 0.5605, 0.6277, 0.0697], ["Hf", 0.1261, 0.8417, 0.6192], ["Hf", 0.3386, 0.6688, 0.2649], ["O", 0.9955, 0.1936, 0.911], ["N", 0.8361, 0.1781, 0.723], ["O", 0.2149, 0.3678, 0.0952], ["O", 0.3477, 0.1642, 0.5954], ["Hf", 0.955, 0.1074, 0.5659], ["O", 0.1574, 0.7303, 0.7725], ["N", 0.0368, 0.2756, 0.6213], ["Hf", 0.5387, 0.5476, 0.7851], ["O", 0.1586, 0.8453, 0.4424], ["N", 0.0231, 0.9813, 0.6934], ["O", 0.7059, 0.6177, 0.7894], ["O", 0.8723, 0.5659, 0.4745], ["Hf", 0.5323, 0.2865, 0.9106], ["O", 0.3012, 0.8552, 0.2262], ["O", 0.7761, 0.0036, 0.1453], ["O", 0.2724, 0.4268, 0.62], ["O", 0.494, 0.7153, 0.9192], ["O", 0.7645, 0.9705, 0.8185], ["O", 0.943, 0.0016, 0.4095], ["O", 0.2341, 0.8123, 0.977], ["La", 0.6097, 0.907, 0.9267], ["O", 0.3961, 0.9363, 0.893], ["O", 0.5927, 0.193, 0.5546], ["O", 0.7051, 0.748, 0.025], ["O", 0.4287, 0.7232, 0.4317], ["O", 0.9556, 0.7664, 0.5662]]}, "run_times": ["r²SCAN and HSE06 on the channel's crystal in our DFT code (8 atoms): 9 s on 16 vCPUs (AMD EPYC).", "melt, quench and vibrations of the glass with PET-MAD, 6 runs (100 atoms): 1,601 to 2,308 s each on 4 vCPUs (AMD EPYC).", "r²SCAN relaxation of the glass in our DFT code, 6 runs (100 atoms): 247 to 992 s each on 16 vCPUs (Intel Xeon).", "levels of the glass in our DFT code, once with HSE06 and twice with dielectric-dependent PBE0, 6 runs (100 atoms): 444 to 2,434 s each on 16 vCPUs (AMD EPYC, Intel Xeon).", "melt and quench of the insulator on the channel with PET-MAD, 10 runs (229 atoms): 585 to 1,123 s each on 16 vCPUs (AMD EPYC, Intel Xeon).", "r²SCAN relaxation of the stack in our DFT code, 10 runs (229 atoms): 126 to 320 s each on 16 vCPUs (AMD EPYC, Intel Xeon)."]}